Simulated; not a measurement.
{"formula": "GdOBr", "space_group": "P4/nmm", "property": "vacancy", "of": {"defect": "Br vacancy", "charge": 0}, "method": {"name": "r²SCAN+rVV10 supercell, relaxed in a fixed cell", "program": "dft", "known_error": "In 25 pure metals the vacancy's energy was 0.3 eV from the measured one on average and up to 1.1 eV off, and five vacancies other than O's in compounds with a gap were 0.2 to 1.1 eV too low; no alloy or metallic compound was checked, and of magnetic compounds only two oxides, whose O vacancies were 0.3 and 0.9 eV too high."}, "notes": ["It is in an antiferromagnetic supercell of 60 atoms that repeats every 11.9 Å.", "In the compound the chemical potential of Br is at most its element's, and wherever it is lower, the vacancy costs less by as much.", "Only the neutral defect was calculated, though in a crystal with a gap a charged one may cost less.", "The remaining notes are on the crystal's structure and ground state.", "The gap in r²SCAN+rVV10 is typically 20 to 30% too narrow, by our tests.", "r²SCAN+rVV10 can choose the wrong magnetic order, or give one to a crystal that really has none."], "values": {"formation_energy_with_its_atom_put_in_its_element_eV": 4.23, "the_same_with_no_atom_moved_eV": 4.25, "element_as": "solid Br₂ (space group Cmce)", "change_of_net_moment_muB": 1.0}, "structure": {"origin_choice": 2, "cell": {"a": 3.883, "c": 8.094}, "sites": [["Gd", "2c", 0.25, 0.25, 0.1434], ["O", "2a", 0.75, 0.25, 0], ["Br", "2c", 0.25, 0.25, 0.6596]], "relaxed_in": "r²SCAN+rVV10", "starting_structure": "a calculated one from the Materials Project"}, "ground_state": {"method": "r²SCAN+rVV10", "program": "dft", "energy_above_hull_meV_per_atom": 0, "magnetic_order": "antiferromagnetic"}, "notes_on_the_results": {"notes": ["Relaxing moves the nearest atoms: 4 Gd by under 0.01 Å; 4 O by 0.01 Å inwards; 4 Br by 0.04 Å inwards.", "The crystal's gap in r²SCAN+rVV10 is 4.21 eV, and the vacancy leaves 1.0 electrons in it, about 3.2 eV above the valence band.", "A learned potential (PET-OMat) gave DFT its first guess, and found no other low minimum by pushing the atoms around this vacancy."]}, "run_times": {"this_property": ["The learned potential PET-OMat, relaxations of a supercell with a vacancy (59 atoms, 1 defect position): 44 s on 16 vCPUs (AMD EPYC).", "r²SCAN+rVV10 relaxation in a fixed cell, 2 runs (2×2×2 k-mesh, spin-polarised): 39 s (60 atoms, 4 steps) and 46 s (59 atoms, 5 steps) on 16 vCPUs (AMD EPYC).", "r²SCAN+rVV10 single point, 2 runs (6 atoms, spin-polarised): 17 s (80 k-points) and 25 s (160 k-points) on 4 vCPUs (AMD EPYC).", "r²SCAN+rVV10 single point, 2 runs (59 atoms, spin-polarised): 28 s (2×2×2 k-mesh) and 40 s (16 k-points) on 16 vCPUs (AMD EPYC).", "Together these used 55 vCPU-minutes.", "Its runs, timed or not, include those on the perfect crystal, but not any shared ones behind its element's energy."]}}